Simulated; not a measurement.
{"formula": "In2Se3", "space_group": "P-3m1", "property": "vacancy", "of": {"defect": "In vacancy", "charge": 0}, "method": {"name": "r²SCAN+rVV10 supercell, relaxed in a fixed cell", "program": "dft", "known_error": "In 25 pure metals the vacancy's energy was 0.3 eV from the measured one on average and up to 1.1 eV off, and five vacancies other than O's in compounds with a gap were 0.2 to 1.1 eV too low; no alloy or metallic compound was checked, and of magnetic compounds only two oxides, whose O vacancies were 0.3 and 0.9 eV too high."}, "notes": ["Only the neutral defect was calculated, though in a crystal with a gap a charged one may cost less.", "The remaining notes are on the crystal's structure and ground state.", "A real form can lie above another if it is made at high pressure or temperature. DFT can also misrank two forms, as r²SCAN puts rutile above anatase, and hcp Co above bcc."], "caution": "The crystal's structure or ground state is in some doubt; see the notes after the results.", "structure": {"cell": {"a": 3.955, "c": 9.547}, "sites": [["In", "2d", "1/3", "2/3", 0.1947], ["Se", "1a", 0, 0, 0], ["Se", "2d", "1/3", "2/3", 0.6661]], "relaxed_in": "r²SCAN+rVV10", "starting_structure": "a calculated one from the Materials Project"}, "values": {"formation_energy_with_its_atom_put_in_its_element_eV": null, "element_as": null, "change_of_net_moment_muB": null}, "ground_state": {"method": "r²SCAN+rVV10", "program": "dft", "energy_above_hull_meV_per_atom": 20, "magnetic_order": "none"}, "notes_on_the_results": {"notes": ["Its energy isn't settled. The crystal itself has a lower form, into which the defect lets it relax. With the atom put back, the supercell of 60 atoms relaxes to 10 meV per atom under the crystal, or 0.61 eV in all. There Se has moved furthest, by 0.44 Å, and to within 0.1 Å the space group is Cm. The electrons or holes that it frees crowd the bands of so small a supercell, which can make its energy far too high. In a supercell of 60 atoms that repeats every 12.4 Å, the calculation gave 2.19 eV for the vacancy, against fcc In (space group Fm-3m). That is after 0.64 eV was taken off, by an estimate, for electrons or holes that crowd the bands. The vacancy is set against the supercell relaxed without it, which lies 0.61 eV under the undistorted crystal. A lone vacancy's energy in this crystal may be very different, so nothing here counts as a value. A learned potential (PET-OMat) finds the crystal itself ready to distort, as DFT does, so DFT started from the undistorted crystal. There was no general search for other minima, and one may be lower. Three further starting structures for DFT had a new bond between two of the vacancy's anions. One of those gave the lowest form. Its lead over the other forms may include the crystal's own gain.", "The remaining notes are on the crystal's structure and ground state.", "The crystal lies 20 meV per atom above another structure of this formula, one built by analogy with a form of In₂S₃, in space group I4_1/amd.", "In r²SCAN+rVV10, a gap as narrow as this crystal's is often half the real one, or less."]}, "run_times": {"this_property": ["The learned potential PET-OMat, relaxations of a supercell with a vacancy (59 atoms, 1 defect position): 49 s on 16 vCPUs (AMD EPYC).", "r²SCAN+rVV10 relaxation in a fixed cell, 7 runs (9 k-points): from 67 s (59 atoms, 9 steps) to 7.9 min (59 atoms, 23 steps) on 16 vCPUs (AMD EPYC), summing to 28 min.", "r²SCAN+rVV10 single point, 12 runs: from 49 s (59 atoms, 9 k-points, spin-polarised) to 2.4 min (60 atoms, 3×3×3 k-mesh) on 16 vCPUs (AMD EPYC), summing to 18 min.", "r²SCAN+rVV10 single point, 2 runs (5 atoms): 6 s (108 k-points) and 8 s (324 k-points) on 4 vCPUs (AMD EPYC).", "Together these used 13 vCPU-hours.", "Its runs, timed or not, include those on the perfect crystal, but not any shared ones behind its element's energy."]}}